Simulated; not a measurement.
{"film": "amorphous In–Ga–Zn oxide (In:Ga:Zn = 2:1:1)", "defect": "one H in an oxygen vacancy", "method": "Plane-wave PAW DFT in VASP 6.6.1, with the potentials In_d, Ga_d_GW, Zn, O and H, at 450 eV, in a periodic amorphous cell of about 72 metal atoms, made self-consistent at the one k-point (¼, ¼, ¼). Each run begins with a rough one in PBEsol, which in a charged cell gives a BRMIX warning, as it starts from neutral atoms. Every run is a single point at a structure that r²SCAN relaxed in our DFT code, in a cell that a learned potential had quenched. A defect's structure is a minimum from a search about one site. It needn't be the lowest there, nor its charge the stable one. The cell has one defect for about 100 O, and a uniform background cancels any charge. Its O are matched to the perfect film's by the least movement, which also names any vacant site, and a distance from the defect is from the nearest of that site and its H. r²SCAN and LAK are meta-GGAs, and HSE06 is a screened hybrid. A quadrupole coupling, as NMR sees it, is C_Q = eQV_zz/h, where V_zz is the largest principal value in size of the electric field gradient at the nucleus, with the atoms at rest and no spin. η is that tensor's asymmetry, from 0 to 1, and near 1 the sign of C_Q means little. Q is 2.85783 for ²H, −25.58 for ¹⁷O, 772 for ¹¹⁵In, 107 for ⁷¹Ga and 122 for ⁶⁷Zn, in mb (Pyykkö, Mol. Phys. 116, 1328, 2018), the last good to 8%. The cores are frozen, so their polarisation is left out. The atoms described are any H, any hydroxyl's O, the nearest metal to any H on metal and, where electrons are trapped, the nearby metal or pair of metals whose spheres gain most s electrons in r²SCAN. Beside an H, those must also match the metals that hold the electrons in our DFT code. If that leaves no O or no metal, the most changed one is added, which is that within 4 Å whose 1s level the defect moves most, up or down. In, Ga and Zn count as bonded to O within 2.65, 2.35 and 2.5 Å, and to H within 2.45, 2.2 and 2.25, and H to O within 1.3.", "film's_making": "The film is modelled by 8 cubic, periodic and stoichiometric cells of 171 atoms, with no surface and no hydrogen of their own. A learned potential cooled each from a melt, at 10 K/ps from 1,900 to 700 K, at no pressure. r²SCAN relaxed the cells to zero pressure, though a cube keeps a shear stress of about 1 GPa, and aged them: it put a vacancy (neutral, and +2) or a proton at each O, or a hydride beside each metal atom, relaxed, undid that and relaxed again, and kept any form that was over 0.04 eV lower with no O–O or metal–metal bond. A wider search can still find lower ones. A sputtered or ALD film isn't made so, and its structure may differ.", "known_errors": "Against PySCF's r²SCAN with all electrons in 11 small molecules, the gradients at In, Ga and Zn were on average 10 to 12% too small with the usual potentials, and 2 to 4% with semicore ones, which free the next s and p shells. With either they were about 4% too small at O, and 3% too large at H. In four cells of amorphous InGaZnO₄, semicore potentials raised In's by 10%, Ga's by 9% and Zn's by 4%. No value here is corrected for that. In five defects' cells with the usual potentials, a cutoff of 600 eV or four k-points moved an element's in r²SCAN by under 1% on average. No larger cell was tried, and no second code has repeated a film.", "lab_check": "Against seven measured couplings of Zn, Ga and O in crystalline oxides and hydroxides, r²SCAN's median miss was 20%, which misses our bar of 15%, LAK's 20% and HSE06's 18%. r²SCAN's were 20 to 26% too small at three Ga, 43% at the one Zn, and up to 17% too large at three O. With semicore potentials, which we tried afterwards, its median miss was 18%. We found none at In or H, or in a film.", "series": "Quadrupole couplings: single H atoms in oxygen vacancies in amorphous In–Ga–Zn oxide (In:Ga:Zn = 2:1:1)", "cell": {"name": "cell 4, site 79", "atoms_with_no_defect": "In36 Ga18 Zn18 O99", "side_Å": 13.0, "film's_density_g/cm³": 6.1}, "charge": "+1", "hydrogen_is": "H on metal", "metals_about_the_vacant_site_in_the_perfect_film": "In2Ga", "atoms_within_4_Å_of_the_defect_or_described_below,_by_their_numbers_in_this_cell,_xyz_in_Å": "the vacant site: 0.26 -0.08 -0.31; H 170: 0.00 0.00 0.00; In 12: -0.19 -1.45 1.17; In 29: -0.69 1.86 0.66; O 142: 0.09 0.73 -2.64; Zn 61: 2.71 0.37 0.50; O 146: 1.40 1.87 1.29; Ga 42: 1.48 -0.40 -2.67; O 90: -0.29 0.16 2.71; O 95: -1.97 -1.94 0.04; O 99: 2.83 -0.37 -1.37; O 127: -2.53 1.28 -0.01; O 156: 2.03 -1.51 1.47; Zn 56: -2.59 0.01 -1.47; Ga 52: 1.07 1.39 3.04; O 155: -0.32 3.54 -0.61; O 98: 1.45 -2.16 -3.04; O 81: -2.15 -1.38 -2.85; Zn 54: -1.91 -2.88 -1.60; In 26: -0.86 2.85 -2.52; O 114: 3.46 2.17 -0.38; O 164: -0.61 -3.02 2.47; O 107: -1.48 2.79 2.39", "nuclei": [{"nucleus": "²H of atom 170", "is": "an H on metal", "neighbours_(and_how_many_O_each_metal_has)": "In at 1.87 Å (4 O), In at 2.10 Å (4 O); nearest O at 2.67 and 2.73 Å", "C_Q_MHz": {"r²SCAN": 0.038, "LAK": 0.04, "HSE06": 0.039}, "η": {"r²SCAN": 0.44, "LAK": 0.42, "HSE06": 0.44}}, {"nucleus": "¹⁷O of atom 156", "is": "the most changed O within 4 Å", "neighbours_(and_how_many_O_each_metal_has)": "Zn at 1.96 Å (4 O), Zn at 2.23 Å (5 O), In at 2.24 Å (4 O), In at 2.28 Å (6 O)", "from_the_defect_Å": 2.89, "in_the_perfect_film": "Zn at 1.95 Å (4 O), In at 2.22 Å (5 O), In at 2.22 Å (6 O), Zn at 2.34 Å (5 O)", "moved_from_there_Å": 0.09, "in_the_perfect_film_in_r²SCAN": {"C_Q_MHz": 1.29, "η": 0.41}, "C_Q_MHz": {"r²SCAN": 1.02, "LAK": -0.98, "HSE06": 1.09}, "η": {"r²SCAN": 0.97, "LAK": 0.99, "HSE06": 0.92}}, {"nucleus": "¹¹⁵In of atom 12", "is": "the nearest metal to an H on metal", "neighbours": "O at 2.08, 2.17, 2.23 and 2.24 Å; H at 1.87 Å; nearest metal Zn at 3.32 Å", "from_the_defect_Å": 1.87, "in_the_perfect_film": "O at 2.08, 2.10, 2.19, 2.22 and 2.24 Å; nearest metal Zn at 3.31 Å", "moved_from_there_Å": 0.14, "in_the_perfect_film_in_r²SCAN": {"C_Q_MHz": 356, "η": 0.68}, "C_Q_MHz": {"r²SCAN": 363, "LAK": 359, "HSE06": 381}, "η": {"r²SCAN": 0.76, "LAK": 0.78, "HSE06": 0.75}}], "other_atoms_within_4_Å": {"columns": "the atom (and its neighbours), its distance from the defect in Å, C_Q in MHz in the perfect film in r²SCAN, the same here in r²SCAN, LAK and HSE06, and η here in r²SCAN", "rows": ["In 29 (4 O and 1 H, was 6 O) 2.10 -210 -202 -203 -218 0.40", "O 142 (In2Ga, was In3Ga) 2.47 -3.40 -4.35 -4.15 -4.49 0.73", "Zn 61 (5 O) 2.62 4.9 2.1 2.1 2.1 0.84", "O 146 (InGaZn2) 2.67 -0.92 -0.82 -0.68 0.95 0.93", "Ga 42 (4 O) 2.67 21.0 -29.0 -29.2 -30.4 0.98", "O 90 (InGaZn, was In2GaZn) 2.73 3.88 -3.84 -3.77 -3.93 0.76", "O 95 (In2Zn) 2.77 4.82 4.81 4.59 4.95 0.46", "O 99 (InGa2Zn) 2.79 -2.95 3.06 2.87 3.16 0.65", "O 127 (In2Zn) 2.83 -5.38 -5.46 -5.04 -5.77 0.95", "Zn 56 (4 O) 2.98 24.5 25.8 26.3 26.3 0.69", "Ga 52 (4 O) 3.50 -19.1 -20.1 -20.1 -20.8 0.57", "O 155 (In2Ga) 3.61 5.89 5.98 5.48 6.28 0.51", "O 98 (GaZn2, was InGaZn2) 3.62 -4.23 -3.86 -3.67 -4.02 0.36", "O 81 (InZn3, was InZn4) 3.73 1.74 1.75 1.58 1.88 0.26", "Zn 54 (4 O) 3.77 -24.2 -21.9 -22.0 -23.2 0.78", "In 26 (5 O) 3.84 -285 -281 -278 -297 0.48", "O 114 (In2Zn2) 3.91 -3.71 -3.84 -3.62 -4.01 0.84", "O 164 (In3Zn) 3.95 -2.65 -2.50 -2.31 -2.68 0.52", "O 107 (In2Ga) 3.96 5.15 5.04 4.68 5.32 0.53"]}, "run_times": ["r²SCAN ground state, with core levels and field gradients, in VASP, 2 runs (171 atoms): 489 to 772 s each on 16 vCPUs (AMD EPYC).", "LAK ground state, with core levels and field gradients, in VASP (171 atoms): 784 s on 16 vCPUs (AMD EPYC).", "HSE06 ground state, with core levels and field gradients, in VASP (171 atoms): 3,505 s on 16 vCPUs (AMD EPYC)."]}